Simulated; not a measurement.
{"series": "recombinative desorption, as the reaction changes (crystal: Ge; face: (001)-2×1; cover of the other sites: none; site: neighbouring atoms of two dimers in one row; a guest atom: with one Sn atom as the first atom's partner in its dimer)", "what_changes": "the reaction", "about": "These values are gathered from the members' own records, and the series may have further members that aren't given here. A pair of members is compared in the methods that have both. The methods disagree on it if two put it in opposite orders, each by more than any stated margin, and it's otherwise too close to tell if one is within that margin. Signs are counted likewise. A percentage is null where the mean size is within the margin. Agreement between methods doesn't show that they're right.", "quantities": [{"quantity": "the barrier from the lowest earlier minimum on the surface to the saddle, in eV", "methods_and_checks": ["Plane-wave PAW DFT on slabs in the DFT code, with no zero-point terms. A learned potential proposed the structures, r²SCAN+rVV10 converged them, and any other method is a single point on those. This sort of step missed our check against measurements. Against 6 measured barriers to the desorption of H₂ from Si, Ge and diamond, and of HCl and HBr from Ge, with zero-point terms added and the lowest of our mechanisms for each, r²SCAN+rVV10 was off by 0.33 eV on average (15% of their mean size), and too high in 4. On the same structures the error was 0.34 eV (15%) in HSE06-D3(BJ), 0.43 eV (19%) in rev-vdW-DF2, 0.49 eV (21%) in RPBE. Of 8 differences over 0.3 eV between those cases, r²SCAN+rVV10 had the right sign in 8, and was off by 0.63 eV (39%) on average. Most of the references rest on desorption peaks with an assumed prefactor, and are uncertain by about 15%. The largest misses, on diamond, are each for one mechanism. RPBE has no dispersion term, so can put a state that dispersion binds, as it does a large adsorbed molecule, far too high. The methods' agreement is therefore also counted without it."], "members": [{"member": "Cl* + H* → HCl(g), at neighbouring atoms of two dimers in one row (Ge–Cl and Ge–H)", "r²SCAN+rVV10": 1.42, "HSE06-D3(BJ)": 1.41, "rev-vdW-DF2": 1.18, "RPBE": 1.21}, {"member": "H* + H* → H₂(g), at neighbouring atoms of two dimers in one row (Ge–H and Ge–H)", "r²SCAN+rVV10": 1.57, "HSE06-D3(BJ)": 1.65, "rev-vdW-DF2": 1.29, "RPBE": 1.34}], "agreement": {"margin": 0.03, "all methods but RPBE": {"on_each_member's_sign": {"agree": 2, "disagree": 0}, "on_each_pair's_order": {"agree": 1, "disagree": 0}}, "all methods": {"on_each_member's_sign": {"agree": 2, "disagree": 0}, "on_each_pair's_order": {"agree": 1, "disagree": 0}}, "HSE06-D3(BJ) against r²SCAN+rVV10": {"on_each_member's_sign": {"agree": 2, "disagree": 0}, "on_each_pair's_order": {"agree": 1, "disagree": 0}, "mean_difference": 0.035, "mean_absolute_difference_as_percent_of_the_mean_size": 3.0, "mean_absolute_difference_in_changes_between_members_as_percent_of_their_mean_size": 60.0}, "rev-vdW-DF2 against r²SCAN+rVV10": {"on_each_member's_sign": {"agree": 2, "disagree": 0}, "on_each_pair's_order": {"agree": 1, "disagree": 0}, "mean_difference": -0.26, "mean_absolute_difference_as_percent_of_the_mean_size": 17.4, "mean_absolute_difference_in_changes_between_members_as_percent_of_their_mean_size": 26.7}, "RPBE against r²SCAN+rVV10": {"on_each_member's_sign": {"agree": 2, "disagree": 0}, "on_each_pair's_order": {"agree": 1, "disagree": 0}, "mean_difference": -0.22, "mean_absolute_difference_as_percent_of_the_mean_size": 14.7, "mean_absolute_difference_in_changes_between_members_as_percent_of_their_mean_size": 13.3}}}, {"quantity": "the largest rise on the whole way from the reactants to the products, any desorption included, in eV", "methods_and_checks": ["Plane-wave PAW DFT on slabs in the DFT code, with no zero-point terms. A learned potential proposed the structures, r²SCAN+rVV10 converged them, and any other method is a single point on those. This sort of step missed our check against measurements. Against 6 measured barriers to the desorption of H₂ from Si, Ge and diamond, and of HCl and HBr from Ge, with zero-point terms added and the lowest of our mechanisms for each, r²SCAN+rVV10 was off by 0.33 eV on average (15% of their mean size), and too high in 4. On the same structures the error was 0.34 eV (15%) in HSE06-D3(BJ), 0.43 eV (19%) in rev-vdW-DF2, 0.49 eV (21%) in RPBE. Of 8 differences over 0.3 eV between those cases, r²SCAN+rVV10 had the right sign in 8, and was off by 0.63 eV (39%) on average. Most of the references rest on desorption peaks with an assumed prefactor, and are uncertain by about 15%. The largest misses, on diamond, are each for one mechanism. RPBE has no dispersion term, so can put a state that dispersion binds, as it does a large adsorbed molecule, far too high. The methods' agreement is therefore also counted without it."], "members": [{"member": "Cl* + H* → HCl(g), at neighbouring atoms of two dimers in one row (Ge–Cl and Ge–H)", "r²SCAN+rVV10": 1.82, "HSE06-D3(BJ)": 1.75, "rev-vdW-DF2": 1.48, "RPBE": 1.21}, {"member": "H* + H* → H₂(g), at neighbouring atoms of two dimers in one row (Ge–H and Ge–H)", "r²SCAN+rVV10": 1.57, "HSE06-D3(BJ)": 1.65, "rev-vdW-DF2": 1.29, "RPBE": 1.34}], "agreement": {"margin": 0.03, "all methods but RPBE": {"on_each_member's_sign": {"agree": 2, "disagree": 0}, "on_each_pair's_order": {"agree": 1, "disagree": 0}}, "all methods": {"on_each_member's_sign": {"agree": 2, "disagree": 0}, "on_each_pair's_order": {"agree": 0, "disagree": 1}}, "HSE06-D3(BJ) against r²SCAN+rVV10": {"on_each_member's_sign": {"agree": 2, "disagree": 0}, "on_each_pair's_order": {"agree": 1, "disagree": 0}, "mean_difference": 0.005, "mean_absolute_difference_as_percent_of_the_mean_size": 4.4, "mean_absolute_difference_in_changes_between_members_as_percent_of_their_mean_size": 60.0}, "rev-vdW-DF2 against r²SCAN+rVV10": {"on_each_member's_sign": {"agree": 2, "disagree": 0}, "on_each_pair's_order": {"agree": 1, "disagree": 0}, "mean_difference": -0.31, "mean_absolute_difference_as_percent_of_the_mean_size": 18.3, "mean_absolute_difference_in_changes_between_members_as_percent_of_their_mean_size": 24.0}, "RPBE against r²SCAN+rVV10": {"on_each_member's_sign": {"agree": 2, "disagree": 0}, "on_each_pair's_order": {"agree": 0, "disagree": 1}, "mean_difference": -0.42, "mean_absolute_difference_as_percent_of_the_mean_size": 24.8, "mean_absolute_difference_in_changes_between_members_as_percent_of_their_mean_size": 152.0}}}, {"quantity": "the reaction energy, in eV", "methods_and_checks": ["Plane-wave PAW DFT on slabs in the DFT code, with no zero-point terms. A learned potential proposed the structures, r²SCAN+rVV10 converged them, and any other method is a single point on those. This sort of step missed our check against measurements. Against 6 measured barriers to the desorption of H₂ from Si, Ge and diamond, and of HCl and HBr from Ge, with zero-point terms added and the lowest of our mechanisms for each, r²SCAN+rVV10 was off by 0.33 eV on average (15% of their mean size), and too high in 4. On the same structures the error was 0.34 eV (15%) in HSE06-D3(BJ), 0.43 eV (19%) in rev-vdW-DF2, 0.49 eV (21%) in RPBE. Of 8 differences over 0.3 eV between those cases, r²SCAN+rVV10 had the right sign in 8, and was off by 0.63 eV (39%) on average. Most of the references rest on desorption peaks with an assumed prefactor, and are uncertain by about 15%. The largest misses, on diamond, are each for one mechanism. RPBE has no dispersion term, so can put a state that dispersion binds, as it does a large adsorbed molecule, far too high. The methods' agreement is therefore also counted without it."], "members": [{"member": "Cl* + H* → HCl(g), at neighbouring atoms of two dimers in one row (Ge–Cl and Ge–H)", "r²SCAN+rVV10": 1.82, "HSE06-D3(BJ)": 1.75, "rev-vdW-DF2": 1.48, "RPBE": 1.15}, {"member": "H* + H* → H₂(g), at neighbouring atoms of two dimers in one row (Ge–H and Ge–H)", "r²SCAN+rVV10": 1.06, "HSE06-D3(BJ)": 1.0, "rev-vdW-DF2": 0.66, "RPBE": 0.51}], "agreement": {"margin": 0.03, "all methods but RPBE": {"on_each_member's_sign": {"agree": 2, "disagree": 0}, "on_each_pair's_order": {"agree": 1, "disagree": 0}}, "all methods": {"on_each_member's_sign": {"agree": 2, "disagree": 0}, "on_each_pair's_order": {"agree": 1, "disagree": 0}}, "HSE06-D3(BJ) against r²SCAN+rVV10": {"on_each_member's_sign": {"agree": 2, "disagree": 0}, "on_each_pair's_order": {"agree": 1, "disagree": 0}, "mean_difference": -0.065, "mean_absolute_difference_as_percent_of_the_mean_size": 4.5, "mean_absolute_difference_in_changes_between_members_as_percent_of_their_mean_size": 1.3}, "rev-vdW-DF2 against r²SCAN+rVV10": {"on_each_member's_sign": {"agree": 2, "disagree": 0}, "on_each_pair's_order": {"agree": 1, "disagree": 0}, "mean_difference": -0.37, "mean_absolute_difference_as_percent_of_the_mean_size": 25.7, "mean_absolute_difference_in_changes_between_members_as_percent_of_their_mean_size": 7.9}, "RPBE against r²SCAN+rVV10": {"on_each_member's_sign": {"agree": 2, "disagree": 0}, "on_each_pair's_order": {"agree": 1, "disagree": 0}, "mean_difference": -0.61, "mean_absolute_difference_as_percent_of_the_mean_size": 42.4, "mean_absolute_difference_in_changes_between_members_as_percent_of_their_mean_size": 15.8}}}]}